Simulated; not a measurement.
{"formula": "SrYMgIn", "space_group": "P4mm", "property": "electric field gradients and quadrupole couplings", "method": {"name": "r²SCAN", "program": "dft", "known_error": "In our tests on 74 crystals, none a known magnet or with a U, 83 quadrupole couplings lay typically 10% from the measured ones, but small ones can be far off, and in four salts with nearly degenerate d orbitals Fe's Mössbauer splittings were mostly 1.6 to 3 times too large."}, "notes": ["The gradients are for atoms at rest. Vzz is the tensor's principal value of largest size. A coupling is the size of eQVzz/h, for the isotope's tabulated quadrupole moment Q (Stone, IAEA, INDC(NDS)-0833, 2021).", "Spin–orbit coupling is left out, which can move the gradients at and beside In. In our tests it moved some heavy elements' by next to nothing, and Bi's in Bi₂Se₃ by over half.", "The gradients are those of the magnetic state, whose order, uneven filling of the orbitals or slight distortion can give a site a gradient or an asymmetry that the structure's symmetry forbids. Where it makes a site's atoms differ, the largest is given. An NQR line leaves out the hyperfine field of that order, which would split it."], "caution": "Some of these results are doubtful; see the notes after them.", "values": {"sites": {"Sr": {"Vzz_1e21_V_per_m2": -2.79, "asymmetry": 0.0, "isotope": "87Sr", "quadrupole_coupling_size_MHz": 20.6, "highest_NQR_line_MHz": 3.43}, "Y": {"Vzz_1e21_V_per_m2": 4.93, "asymmetry": 0.0}, "Mg": {"Vzz_1e21_V_per_m2": 0.83, "asymmetry": 0.0, "isotope": "25Mg", "quadrupole_coupling_size_MHz": 4.01, "highest_NQR_line_MHz": 1.2}, "In": {"Vzz_1e21_V_per_m2": -6.95, "asymmetry": 0.0, "Vzz_axis": "along c (towards a neighbouring Mg)", "isotope": "115In", "quadrupole_coupling_size_MHz": 130, "highest_NQR_line_MHz": 21.6}}}, "structure": {"cell": {"a": 3.939, "c": 7.895}, "sites": [["Sr", "1a", 0, 0, 0], ["Y", "1a", 0, 0, 0.4885], ["Mg", "1b", 0.5, 0.5, 0.7093], ["In", "1b", 0.5, 0.5, 0.2755]], "relaxed_in": "r²SCAN", "starting_structure": "a calculated one from the Alexandria database"}, "ground_state": {"method": "r²SCAN", "program": "dft", "energy_above_hull_meV_per_atom": 58, "magnetic_order": "ferromagnetic", "kind_of_order_is_decided_in_this_method": false}, "notes_on_the_results": {"notes": ["By Löwdin's projections, In's p orbital along the axis of Vzz holds 0.99 electrons, and the two across it 0.78 each on average. These counts move charge from anions to cations, so they compare only between sites with like neighbours, and to about 0.03 electron. In our tests such counts followed large changes of a gradient, but not always those of about 10%.", "At Sr, Y and Mg, a coarser mesh of k-points may change the gradient by up to a quarter, or by 0.04 × 10²¹ V/m² where it is small.", "The remaining notes are on the crystal's structure and ground state.", "DFT often gives a metal weak moments that the real one lacks, so this one's may not be real."]}, "run_times": {"this_property": ["r²SCAN single point with electric field gradients, 2 runs (4 atoms, spin-polarised): 39 s (3,150 k-points) and 98 s (7,840 k-points) on 16 vCPUs (AMD EPYC).", "r²SCAN single point (4 atoms, 1,728 k-points, spin-polarised): 1.9 min on 4 vCPUs (AMD EPYC).", "Together these used 44 vCPU-minutes."]}}